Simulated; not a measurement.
{"formula": "Ti2VPd8", "space_group": "C2/m", "property": "magnetic ground state among collinear orders", "method": {"name": "r²SCAN", "program": "dft", "known_error": "On metals of V to Ni other than oxides and halides in our tests, it told rightly whether a magnet has a net moment or is an antiferromagnet in 82 of 96, made strong magnets' net moments 14% too large on average, and gave moments to 13 of 22 that have no magnetic order. Its competing phases and elements may have used any of our builds. Put on one zero, their energies agreed within 0.13 meV per atom in nine of ten, but about one magnetic run in fifty ended in another state."}, "notes": ["The moments are spins alone, and a site's is that within a sphere whose radius is about 0.4 of its atom's shortest bond.", "Plain r²SCAN's moments in the antiferromagnetic metals that we tested were about right where the measured ones are large, but 1 to 2 μB too high where those are about 2 μB or less. Plain r²SCAN also gives moments, small or large, to many metals that have no magnetic order."], "caution": "Some of these results are doubtful; see the notes after them.", "values": {"magnetic_order": "antiferromagnetic", "kind_of_order_is_decided_in_this_method": true, "net_moment_μB_per_formula_unit": 0.0, "site_moments_μB": {"Ti": [0.08, -0.08], "V": [1.94, -1.94]}, "list_of_orders": [{"order": "the ground state's order (spins opposed in all of the V–V pairs at 3.95 Å, none at 6.32 Å and half at 7.22 Å)", "energy_meV_per_magnetic_atom": -64}, {"order": "spins opposed in all of the V–V pairs at 3.95 Å, all at 6.32 Å and half at 7.22 Å", "energy_meV_per_magnetic_atom": -55}, {"order": "spins opposed in none of the V–V pairs at 3.95 Å, all at 6.32 Å and none at 7.22 Å", "energy_meV_per_magnetic_atom": -9.1}, {"order": "spins opposed in none of the V–V pairs at 3.95 Å, all at 6.32 Å and all at 7.22 Å", "energy_meV_per_magnetic_atom": -2.4}, {"order": "parallel spins", "energy_meV_per_magnetic_atom": 0}]}, "structure": {"cell": {"a": 13.887, "b": 3.939, "c": 6.339, "beta": 108.66}, "sites": [["Ti", "4i", 0.2811, 0, 0.3377], ["V", "2a", 0, 0, 0], ["Pd", "4i", 0.1014, 0, 0.4523], ["Pd", "4i", 0.178, 0, 0.914], ["Pd", "4i", 0.3547, 0, 0.7998], ["Pd", "4i", 0.4584, 0, 0.2699]], "relaxed_in": "r²SCAN", "starting_structure": "a calculated one from the Alexandria database"}, "ground_state": {"method": "r²SCAN", "program": "dft", "energy_above_hull_meV_per_atom": 82}, "notes_on_the_results": {"notes": ["By their coarse meshes of k-points, the list's energies can be several meV off.", "Spins are opposed in all of the V–V pairs at 3.94 Å. The spins form alternating (110) layers, 3.8 Å apart.", "This is the lowest state found from seven collinear starts. The list's distances and energies, per V, are from rougher runs with fewer k-points, on the structure relaxed from parallel spins. With the two compared states relaxed and with the full k-points, this state lies 66 meV per V below parallel spins. The list leaves out further states, from +5.6 up."]}}